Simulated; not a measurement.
{"formula": "BaCaAgAu", "space_group": "Amm2", "property": "relaxed structure and formation energy", "method": {"name": "r²SCAN", "program": "dft", "known_error": "On alloys and other crystals with few anions or none in our tests, it missed measured formation enthalpies by 0.05 eV per atom and volumes by 1.5% on average. Its competing phases and elements may have used any of our builds. Put on one zero, their energies agreed within 0.13 meV per atom in nine of ten, but about one magnetic run in fifty ended in another state."}, "notes": ["A learned potential took the relaxation's first steps, and DFT finished it. No distortion of lower symmetry was looked for, except any that an order of spins or orbitals brings, so the crystal may be unstable against one.", "The values with spin–orbit coupling rest on a further run, with no atom moved. All the others leave it out.", "The hull is built from a list of measured and predicted phases of these elements, in the same method. Most of those were relaxed by a learned potential and then loosely by DFT, which in a few left the potential's cell as it was.", "In our tests the cohesive energies of 22 transition metals missed by 0.4 eV per atom on average, and a compound carries its elements' errors in proportion.", "The states at the Fermi level are averaged over about 0.1 eV.", "The formation energy is relative to bcc Ba, fcc Ca, fcc Ag and fcc Au.", "Our list of phases has no other structure of this formula, so none was compared."], "structure": {"cell": {"a": 4.725, "b": 4.348, "c": 11.887}, "sites": [["Ba", "2a", 0, 0, 0], ["Ca", "2b", 0.5, 0, 0.2781], ["Ag", "2b", 0.5, 0, 0.5824], ["Au", "2a", 0, 0, 0.7231]], "relaxed_in": "r²SCAN", "before_relaxation": {"source": "a calculated one from the Alexandria database", "space_group": "Amm2", "cell": {"a": 4.877, "b": 4.27, "c": 11.979}, "sites": [["Ba", "2a", 0, 0, 0], ["Ca", "2b", 0.5, 0, 0.2776], ["Ag", "2b", 0.5, 0, 0.5821], ["Au", "2a", 0, 0, 0.7233]]}}, "values": {"formation_energy_eV_per_atom": -0.514, "energy_above_hull_meV_per_atom": 53, "cohesive_energy_eV_per_atom": 3.12, "band_gap_eV": 0.0, "states_at_fermi_level_per_eV_per_atom": 0.66, "unenhanced_sommerfeld_coefficient_mJ_per_K2_per_mol_of_atoms": 1.56, "density_g_per_cm3": 6.56, "volume_Å3_per_atom": 30.53, "magnetic_order": "none", "formation_energy_with_spin_orbit_eV_per_atom": -0.515, "band_gap_with_spin_orbit_eV": 0.0, "states_at_fermi_level_with_spin_orbit_per_eV_per_atom": 0.64, "dimensions_of_bonding": 3, "is_polar": true, "nearest_neighbours_Å": {"Ag–Au": 2.89, "Ca–Ag": 3.18, "Ba–Au": 3.29}, "neighbours": {"Ba": "3 Au (1 at 3.29 and 2 at 3.43 Å), 4 Ag at 3.36 Å and 6 Ca (2 at 4.06 and 4 at 4.16 Å)", "Ca": "3 Ag (2 at 3.18 and 1 at 3.62 Å), 4 Au at 3.28 Å and 6 Ba (2 at 4.06 and 4 at 4.16 Å)", "Ag": "2 Au at 2.89 Å (109° apart), 3 Ca (2 at 3.18 and 1 at 3.62 Å) and 4 Ba at 3.36 Å", "Au": "2 Ag at 2.89 Å (109° apart), 4 Ca at 3.28 Å and 3 Ba (1 at 3.29 and 2 at 3.43 Å)"}, "lowest_mixture_of_other_formulas": [{"formula": "Ba2Ca3Au4", "space_group": "P2_1/c", "share_of_atoms": 0.375, "formation_energy_eV_per_atom": -0.783, "structure_is_from": "Alexandria"}, {"formula": "BaAg2", "space_group": "P6/mmm", "share_of_atoms": 0.25, "formation_energy_eV_per_atom": -0.291, "structure_is_from": "the Materials Project"}, {"formula": "Ca3Au2", "space_group": "R-3", "share_of_atoms": 0.208, "formation_energy_eV_per_atom": -0.747, "structure_is_by_analogy": true}, {"formula": "BaAg", "space_group": "Pnma", "share_of_atoms": 0.167, "formation_energy_eV_per_atom": -0.267, "structure_is_from": "the Materials Project"}], "energy_above_that_mixture_meV_per_atom": 53}, "notes_on_the_results": {"notes": ["The BaAg₂ in the mixture lies 7 meV per atom below a measured form, which is in space group Imma (COD 2009180).", "No lower state came from starting with parallel spins."]}, "run_times": {"relaxation_and_ground_state": ["The learned potential PET-MAD, first guess at the structure, which DFT may not use (4 atoms): 14 s on 4 vCPUs (AMD EPYC).", "r²SCAN single point, 4 runs (4 atoms): from 9 s (270 k-points, light settings) to 14 s (270 k-points, spin-polarised, light settings) on 4 vCPUs (AMD EPYC), summing to 48 s.", "r²SCAN relaxation (4 atoms, 320 k-points, 6 steps): 23 s on 4 vCPUs (AMD EPYC).", "r²SCAN relaxation (4 atoms, 1,728 k-points, 6 steps): 27 s on 16 vCPUs (AMD EPYC).", "r²SCAN single point with band energies (4 atoms, 420 k-points, bands at 268 k-points): 21 s on 4 vCPUs (AMD EPYC).", "r²SCAN single point with density of states (4 atoms, 1,296 k-points): 31 s on 4 vCPUs (AMD EPYC).", "r²SCAN+SOC single point with density of states (4 atoms, 1,296 k-points): 34 s on 16 vCPUs (AMD EPYC).", "Together these used 25 vCPU-minutes."]}}